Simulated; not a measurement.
{"formula": "La2Cu2In", "space_group": "P4/mbm", "property": "electric field gradients and quadrupole couplings", "method": {"name": "r²SCAN", "program": "dft", "known_error": "In our tests on 74 crystals, 83 quadrupole couplings of various elements lay typically 10% from the measured ones, and within 25% four times in five, though small ones can be far off."}, "notes": ["The gradients are for atoms at rest. Vzz is the tensor's principal value of largest size. A coupling is the size of eQVzz/h, for the isotope's tabulated quadrupole moment Q (Stone, IAEA, INDC(NDS)-0833, 2021).", "Spin–orbit coupling is left out, which can move the gradients at and beside In. In our tests it moved some heavy elements' by next to nothing, and Bi's in Bi₂Se₃ by over half."], "caution": "Some of these results are doubtful; see the notes after them.", "values": {"sites": {"La": {"Vzz_1e21_V_per_m2": 1.25, "asymmetry": 0.44, "isotope": "139La", "quadrupole_coupling_size_MHz": 6.2, "highest_NQR_line_MHz": 1.3}, "Cu": {"Vzz_1e21_V_per_m2": 5.74, "asymmetry": 0.26, "Vzz_axis": "along c", "isotope": "63Cu", "quadrupole_coupling_size_MHz": 30.5, "highest_NQR_line_MHz": 15.4}, "In": {"Vzz_1e21_V_per_m2": 7.83, "asymmetry": 0.0, "isotope": "115In", "quadrupole_coupling_size_MHz": 146, "highest_NQR_line_MHz": 24.4}}}, "structure": {"cell": {"a": 7.837, "c": 3.952}, "sites": [["La", "4g", 0.1787, 0.6787, 0], ["Cu", "4h", 0.3847, 0.8847, 0.5], ["In", "2b", 0, 0, 0.5]], "relaxed_in": "r²SCAN", "starting_structure": "a measured one from the Crystallography Open Database"}, "ground_state": {"method": "r²SCAN", "program": "dft", "energy_above_hull_meV_per_atom": 7, "magnetic_order": "none"}, "notes_on_the_results": {"notes": ["By Löwdin's projections, Cu's d orbitals hold 9.69 electrons, and dxy + dx²−y² − (dxz + dyz)/2 − dz² is +0.01, with z along the axis of Vzz. These counts move charge from anions to cations, so they compare only between sites with like neighbours, and to about 0.03 electron. A positive imbalance makes Vzz more positive, but uneven p orbitals, which aren't counted, often outweigh it.", "At La and In, a coarser mesh of k-points may change the gradient by up to a quarter, or by 0.04 × 10²¹ V/m² where it is small."]}, "run_times": {"this_property": ["r²SCAN single point with electric field gradients (10 atoms, 1,664 k-points): 29 s on 16 vCPUs (Intel Xeon).", "r²SCAN single point with electric field gradients (10 atoms, 704 k-points): 62 s on 4 vCPUs (Intel Xeon).", "r²SCAN single point (10 atoms, 400 k-points): 65 s on 4 vCPUs (Intel Xeon).", "Together these used 16 vCPU-minutes."]}}